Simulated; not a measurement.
{"formula": "C12H12N2O5", "space_group": "P-1", "property": "relaxed structure and formation energy", "method": {"name": "r²SCAN+rVV10", "program": "dft", "known_error": "On molecular and organic crystals with hydrogen in our tests, none with a Hubbard U, it put 14 formation energies 0.1 eV per atom below their measured enthalpies, and made volumes 5% too small, on average. Its competing phases and elements may have used any of our builds. Put on one zero, their energies agreed within 0.13 meV per atom in nine of ten, but about one magnetic run in fifty ended in another state."}, "notes": ["The hull is built from a list of measured and predicted phases of these elements, in the same method. Most of those were relaxed by a learned potential and then loosely by DFT, which in a few left the potential's cell as it was.", "The formation energy leaves out zero-point energy, which matters with so much hydrogen.", "The cohesive energy is relative to free atoms, and not to free molecules.", "An organic compound can lie far above the hull and still keep, since its bonds change only over high barriers.", "The groups are judged by their atoms' distances, and leave out bonds to metals.", "A label such as C1 counts that element's sites, in the structure's order.", "The formation energy is relative to graphite, H₂ molecules, O₂ molecules and N₂ molecules.", "Our list of phases has no other structure of this formula, so none was compared.", "In a crystal of molecules, the gap in r²SCAN+rVV10 was typically 35 to 45% narrower than by G₀W₀ in our tests."], "structure": {"cell": {"a": 6.564, "b": 6.485, "c": 14.339, "alpha": 86.52, "beta": 81.58, "gamma": 70.55}, "sites": [["C", "2i", 0.0431, 0.2435, 0.3264], ["C", "2i", 0.0472, 0.2198, 0.5812], ["C", "2i", 0.11, 0.2453, 0.4849], ["C", "2i", 0.1891, 0.2091, 0.6442], ["C", "2i", 0.2401, 0.5592, 0.9759], ["C", "2i", 0.241, 0.7589, 0.0064], ["C", "2i", 0.3162, 0.2625, 0.4559], ["C", "2i", 0.32, 0.4988, 0.8836], ["C", "2i", 0.3217, 0.8987, 0.9457], ["C", "2i", 0.4042, 0.6367, 0.822], ["C", "2i", 0.4034, 0.8379, 0.8538], ["C", "2i", 0.4506, 0.2546, 0.5222], ["H", "2i", 0.0918, 0.7648, 0.7071], ["H", "2i", 0.0847, 0.389, 0.3021], ["H", "2i", 0.1123, 0.7921, 0.3925], ["H", "2i", 0.1498, 0.1894, 0.7194], ["H", "2i", 0.1843, 0.0969, 0.3111], ["H", "2i", 0.1801, 0.4533, 0.0255], ["H", "2i", 0.3203, 0.3451, 0.8577], ["H", "2i", 0.3203, 0.0519, 0.9722], ["H", "2i", 0.3751, 0.2828, 0.3826], ["H", "2i", 0.3873, 0.7345, 0.4957], ["H", "2i", 0.47, 0.9416, 0.8053], ["H", "2i", 0.4928, 0.4307, 0.7151], ["O", "2i", 0.0337, 0.746, 0.5737], ["O", "2i", 0.0904, 0.6944, 0.1555], ["O", "2i", 0.1736, 0.9919, 0.1303], ["O", "2i", 0.4764, 0.7872, 0.3229], ["O", "2i", 0.4849, 0.5852, 0.7328], ["N", "2i", 0.1637, 0.8193, 0.1032], ["N", "2i", 0.388, 0.2276, 0.6148]], "relaxed_in": "r²SCAN+rVV10", "before_relaxation": {"source": "a measured one from the Crystallography Open Database", "space_group": "P-1", "cell": {"a": 6.654, "b": 6.73, "c": 14.506, "alpha": 87.78, "beta": 80.55, "gamma": 70.19}, "sites": [["C", "2i", 0.0453, 0.2399, 0.3289], ["C", "2i", 0.0496, 0.2196, 0.5807], ["C", "2i", 0.1128, 0.2435, 0.4854], ["C", "2i", 0.1879, 0.2105, 0.6422], ["C", "2i", 0.2428, 0.563, 0.9736], ["C", "2i", 0.2449, 0.7553, 0.0038], ["C", "2i", 0.3166, 0.2607, 0.4557], ["C", "2i", 0.3227, 0.5004, 0.8815], ["C", "2i", 0.3254, 0.8864, 0.9442], ["C", "2i", 0.4056, 0.6303, 0.8202], ["C", "2i", 0.4057, 0.8242, 0.8521], ["C", "2i", 0.4481, 0.2534, 0.5205], ["H", "2i", 0.072, 0.773, 0.6977], ["H", "2i", 0.083, 0.364, 0.3087], ["H", "2i", 0.089, 0.791, 0.3984], ["H", "2i", 0.154, 0.192, 0.7091], ["H", "2i", 0.171, 0.109, 0.3113], ["H", "2i", 0.191, 0.476, 0.0196], ["H", "2i", 0.325, 0.363, 0.8569], ["H", "2i", 0.329, 0.014, 0.966], ["H", "2i", 0.368, 0.268, 0.393], ["H", "2i", 0.411, 0.742, 0.4922], ["H", "2i", 0.465, 0.917, 0.8103], ["H", "2i", 0.495, 0.44, 0.7151], ["O", "2i", 0.03, 0.7497, 0.5715], ["O", "2i", 0.084, 0.7062, 0.1519], ["O", "2i", 0.1828, 0.9813, 0.1288], ["O", "2i", 0.4805, 0.7864, 0.3264], ["O", "2i", 0.486, 0.577, 0.7304], ["N", "2i", 0.1655, 0.8191, 0.1012], ["N", "2i", 0.3852, 0.2278, 0.6121]]}}, "values": {"formation_energy_eV_per_atom": -0.188, "energy_above_hull_meV_per_atom": 384, "cohesive_energy_eV_per_atom": 4.85, "band_gap_eV": 2.41, "gap_is_direct": false, "least_direct_gap_eV": 2.43, "density_g_per_cm3": 1.54, "volume_Å3_per_atom": 9.18, "magnetic_order": "none", "covalent_groups_of_non_metals_per_formula_unit": {"C6H7NO2": 1, "C6H5NO3": 1}, "dimensions_of_bonding": 0, "is_polar": false, "nearest_neighbours_Å": {"H–O": 1.03, "C–H": 1.08, "O–N": 1.23, "C–O": 1.33, "C–C": 1.37}, "neighbours": {"C1": "3 H (1 at 1.08 and 2 at 1.09 Å) and 1 O at 1.44 Å", "C2, C5, C7, C8, C9 and C11": "1 H at 1.08 to 1.09 Å and 2 C at 1.37 to 1.41 Å (C–C–C 119 to 120°)", "C3 and C10": "1 O at 1.33 to 1.34 Å and 2 C at 1.40 to 1.41 Å", "C4 and C12": "1 H at 1.08 Å, 1 N at 1.35 Å and 1 C at 1.37 to 1.38 Å (N–C–C 121°)", "C6": "2 C at 1.39 and 1.40 Å and 1 N at 1.44 Å", "H1, H2, H3, H4, H5, H6, H7, H8, H9, H10 and H11": "1 C at 1.08 to 1.09 Å", "H12": "1 O at 1.03 Å, facing 1 O at 1.49 Å (O–H···O 172°)", "O1": "2 C at 1.34 and 1.44 Å (117° apart)", "O2, O3 and O4": "1 N at 1.23 to 1.33 Å", "O5": "1 H at 1.03 Å and 1 C at 1.33 Å", "N1": "2 O at 1.23 and 1.24 Å (123° apart) and 1 C at 1.44 Å", "N2": "1 O at 1.33 Å and 2 C at 1.35 Å"}, "lowest_mixture_of_other_formulas": [{"formula": "(NH4)2CO3·H2O", "space_group": "Pnma", "share_of_atoms": 0.548, "formation_energy_eV_per_atom": -0.855, "structure_is_from": "OQMD"}, {"formula": "C", "share_of_atoms": 0.355}, {"formula": "H2O", "space_group": "R-3", "share_of_atoms": 0.097, "formation_energy_eV_per_atom": -1.067, "structure_is_from": "the Materials Project"}], "energy_above_that_mixture_meV_per_atom": 384}, "measured": ["Measured at 173 K: a = 6.654 Å, b = 6.730 Å, c = 14.506 Å, α = 87.78°, β = 80.55° and γ = 70.19° (Sigala et al., Journal of the American Chemical Society, 2015; COD 4123589). The relaxed volume is 5.5% smaller. In the measured cell, the relaxed fractional coordinates put every atom but H within 0.10 Å of its measured place, and every H within 0.26 Å. A measured place of H is often rough, above all where it was found with X-rays, which hardly see H and put it too near the atom that it is bonded to."], "notes_on_the_results": {"notes": ["DFT reaches this structure both by itself and after a learned potential has taken the relaxation's first steps. No distortion of lower symmetry was looked for, except any that an order of spins or orbitals brings, so the crystal may be unstable against one.", "Its volume ends 6% smaller than in the measured structure from which it began. The calculation leaves out thermal and zero-point expansion.", "The strongest bonds, judged by their lengths, form separate C₆H₇O₂N and C₆H₅O₃N groups, and the shortest contact between those is H–O at 1.49 Å. Between atoms other than H it is O–O at 2.51 Å.", "No moments survive from a start with parallel spins.", "The band gap is indirect, from the zone-boundary point k = (0.5, 0.5, 0) to a point near k = (0.29, −0.24, 0.41). The least direct gap lies at the zone-boundary point k = (0.5, 0.5, 0.5). Here k is in the reciprocal axes of the conventional cell."]}, "run_times": {"relaxation_and_ground_state": ["The learned potential PET-MAD, first guess at the structure, which DFT may not use (62 atoms): 56 s on 4 vCPUs (AMD EPYC).", "r²SCAN+rVV10 single point, 2 runs (62 atoms, 18 k-points, spin-polarised): 12 to 21 s each on 16 vCPUs (Intel Xeon).", "r²SCAN+rVV10 relaxation, 4 runs (62 atoms): from 6 s (18 k-points, 2 steps) to 37 s (72 k-points, 2 steps) on 16 vCPUs, summing to 1.8 min.", "r²SCAN+rVV10 single point with band energies, 2 runs (62 atoms, 18 k-points): 21 s (bands at 76 k-points) and 38 s (bands at 67 k-points) on 16 vCPUs (Intel Xeon).", "Together these used 57 vCPU-minutes."]}}